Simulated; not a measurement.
{"material": "amorphous SiO₂/largely crystalline HfO₂ with an oxide layer of 50% Be and 50% Nb", "family": "dipole layers between amorphous silica and largely crystalline hafnia", "design": {"dopant": "Nb", "codopant": "Be", "share": 50}, "added_cations_1e14_per_cm2": {"Be": 3.63, "Nb": 3.63}, "method": "Learned potentials made this structure. NEP89 quenched the two films, and PET-MAD relaxed them, and then, with every mass set to 25 u, melted the middle of the stack at 5000 K, held it at 3200 K for 4.5 ps, cooled it to 1400 K in 9 ps and then to 100 K, and relaxed it. r²SCAN at 500 eV (PAW, Γ point, dipole correction) then relaxed it for up to 12 steps, towards 0.12 eV/Å. Atoms tagged 0 stayed where the potentials put them, and those tagged 2 moved as one body. The undoped stacks' and crystalline oxides' values were calculated beforehand in the DFT code, with the same PAW files. A threshold shift is the vacuum step of a blank, which is the same stack with a layer of HfO₂, less this stack's.", "check_against_measurements": "This method missed its check: for six elements, differences between mean shifts were 0.32 V off, where 0.25 was allowed and predicting no change gives 0.44. That supports a large change's direction, and not its size. The other quantities are unchecked. No measured shift was compared for Be. No measured shift was compared for Nb.", "limits": "There is no silicon channel, gate metal or fixed charge, and the layer was put at the interface by hand. The potentials have no explicit long-range electrostatics. PET-MAD's energies favour large dipoles more than r²SCAN's do, so it probably exaggerates differences between layers. The slab's free faces can set its gap. The melt's height is fixed by an assumed volume for each oxide, which the added thickness mostly repeats.", "note": "This is one small glass. Its step scatters from glass to glass by 0.6 to 1.2 V, depending on the layer, so only the mean of many is a prediction. A state's shares are as the DFT code divides it among the atoms, and another division would give other shares.", "zero_of_the_shifts": "The blank only adds HfO₂ to HfO₂, which should shift nothing, yet its vacuum step lies 0.26 ± 0.05 V from that of the stack with no layer, for an unknown cause. So the zero of these shifts is unsure by about that much, and those from the blank were mostly more negative than the measured ones. This layer's mean shift is negative from the blank and positive from the stack with no layer, so the calculation doesn't show which way it moves a threshold.", "threshold_shift_of_all_cells_V": {"mean": -0.103, "standard_error": 0.074, "cells": 126, "mean_from_the_stack_with_no_layer": 0.166}, "r2SCAN": {"vacuum_step_hafnia_less_silica_eV": -2.719, "slab_gap_eV": 3.114, "highest_filled_state_shares": {"O": 0.95, "Si": 0.02, "Hf": 0.0, "Nb": 0.01, "Be": 0.02}, "lowest_empty_state_shares": {"O": 0.4, "Si": 0.0, "Hf": 0.33, "Nb": 0.26, "Be": 0.0}, "threshold_shift_V": 1.971, "largest_force_left_eV_per_angstrom": 0.089, "dopants": {"Be": {"effective_coordination_number": 2.99, "oxygen_bond_angstrom": 1.564, "share_of_its_oxygens_on_Si": 0.33, "share_of_its_oxygens_on_Hf": 0.17}, "Nb": {"effective_coordination_number": 4.08, "oxygen_bond_angstrom": 1.883, "share_of_its_oxygens_on_Si": 0.17, "share_of_its_oxygens_on_Hf": 0.5}}, "Si_O_Si_bridges": 43, "oxygens_on_one_Si": 10, "O_O_bonds": 0}, "structure_from_the_learned_potentials": {"cell_angstrom": [10.5, 10.5, 28.0], "elements": "O Si Si O Si Si O O O O O O O O Si Si O Si O O Si O Si O O O O O O O O O Si Si Si Si O Si O O O O O O O O O Si Si Si O O Si O Si Si Si O O Si O Si O O O O O O O O Si O O O O Hf O Hf Hf O O Hf O O Hf O O O O O O O O O Hf O O O O Hf Hf O Hf Hf Hf O O Hf O Hf O O Hf Hf Hf O Hf O Hf Hf O Hf O O O O O O O O O O O O Hf O O Hf O O Hf Hf O O Nb O O O O O Nb Be O O O O O Be Nb O Be Nb O Be O O", "tags": "0011110101001001111010101000011110000011100111111000010001011110000010012121122121112112222211121212122112222122222112121111111221211112222112121111111111111111111111", "positions_angstrom": [[3.792, 8.636, 7.424], [7.759, 6.128, 5.691], [9.829, 1.274, 9.329], [7.512, 7.871, 10.846], [0.14, 8.781, 8.825], [1.298, 0.323, 13.479], [2.529, 9.743, 5.495], [3.829, 5.136, 9.591], [0.84, 8.974, 7.298], [9.569, 7.395, 8.924], [9.82, 1.981, 7.826], [0.315, 0.647, 5.806], [0.473, 9.976, 12.41], [5.934, 2.507, 5.4], [5.158, 8.145, 8.165], [9.772, 10.267, 15.849], [7.515, 3.811, 11.523], [3.135, 1.427, 8.726], [4.773, 0.771, 12.442], [5.305, 6.587, 7.783], [0.892, 2.605, 11.565], [7.894, 6.068, 7.302], [3.187, 3.797, 10.23], [7.062, 10.428, 5.355], [6.592, 3.326, 9.128], [6.581, 5.103, 5.243], [7.075, 1.338, 7.553], [5.059, 8.904, 5.117], [7.426, 7.683, 5.282], [5.166, 8.206, 9.759], [0.484, 0.466, 14.981], [6.0, 1.058, 10.179], [7.185, 4.472, 10.104], [0.003, 4.905, 5.83], [1.467, 10.311, 6.579], [2.9, 5.617, 5.624], [6.392, 8.9, 7.422], [5.436, 4.038, 5.708], [4.347, 2.961, 11.015], [5.218, 7.246, 12.208], [8.625, 1.691, 10.361], [0.161, 3.307, 5.676], [8.515, 2.015, 5.504], [6.229, 5.74, 10.261], [2.668, 10.114, 13.886], [0.65, 1.732, 10.191], [2.737, 2.976, 8.907], [8.44, 2.506, 11.811], [6.096, 1.815, 8.74], [7.073, 1.446, 5.934], [10.377, 5.223, 7.429], [4.625, 1.343, 8.132], [3.629, 8.592, 5.788], [8.653, 5.031, 9.547], [6.535, 8.962, 5.783], [9.963, 1.967, 6.206], [4.356, 5.309, 8.048], [6.126, 7.147, 16.329], [9.2, 5.596, 5.108], [4.618, 1.337, 10.988], [3.315, 0.721, 10.193], [6.028, 7.286, 10.845], [9.795, 10.164, 9.044], [1.372, 5.433, 5.156], [4.016, 4.548, 5.037], [2.956, 5.472, 7.249], [5.168, 4.098, 7.323], [2.117, 0.875, 7.653], [9.954, 3.058, 12.124], [3.246, 7.139, 5.216], [9.157, 5.873, 8.281], [9.438, 5.461, 14.09], [4.524, 7.325, 22.963], [4.473, 3.822, 19.314], [1.026, 10.14, 22.918], [6.184, 0.145, 18.767], [2.644, 8.784, 17.323], [1.026, 3.52, 21.428], [4.526, 8.771, 21.441], [0.999, 3.83, 19.354], [6.278, 4.935, 20.947], [2.644, 4.832, 18.81], [8.054, 8.92, 19.313], [4.942, 6.262, 18.367], [4.525, 3.519, 21.43], [8.253, 3.11, 15.441], [5.564, 9.402, 14.49], [6.278, 10.185, 20.957], [1.025, 4.885, 22.903], [8.023, 10.139, 22.918], [8.028, 4.886, 22.903], [2.776, 4.934, 20.947], [7.757, 6.224, 18.694], [1.274, 0.836, 18.197], [2.797, 10.122, 18.748], [8.023, 2.081, 22.959], [6.699, 9.352, 17.245], [8.023, 7.326, 22.962], [9.858, 3.506, 17.465], [6.275, 6.181, 22.533], [4.409, 0.489, 14.274], [4.524, 2.079, 22.961], [1.026, 8.773, 21.444], [1.488, 2.104, 16.595], [8.081, 2.459, 17.553], [2.776, 2.405, 21.146], [9.776, 7.658, 21.152], [8.025, 8.772, 21.442], [9.774, 10.185, 20.962], [6.258, 4.788, 18.9], [6.275, 7.658, 21.15], [2.775, 10.186, 20.959], [9.775, 6.18, 22.534], [9.774, 0.938, 22.542], [2.775, 6.181, 22.533], [4.861, 8.968, 19.257], [9.814, 5.045, 18.786], [1.026, 2.082, 22.958], [9.664, 10.183, 18.8], [6.275, 0.934, 22.54], [3.225, 1.468, 15.781], [6.426, 7.721, 18.381], [0.157, 7.796, 13.903], [2.506, 7.365, 12.335], [0.978, 6.306, 19.053], [5.652, 2.08, 14.89], [8.075, 3.714, 19.297], [9.774, 2.406, 21.148], [4.53, 10.137, 22.915], [10.142, 9.058, 16.933], [4.526, 4.885, 22.904], [7.9, 7.534, 14.055], [10.105, 5.953, 16.858], [0.88, 8.964, 19.27], [1.071, 7.564, 17.517], [9.776, 4.934, 20.946], [6.274, 2.406, 21.147], [8.024, 3.52, 21.429], [2.776, 7.66, 21.151], [8.09, 1.021, 19.078], [4.775, 2.596, 16.718], [2.775, 0.936, 22.541], [6.382, 1.379, 17.204], [1.026, 7.326, 22.962], [4.287, 6.271, 16.125], [3.902, 6.95, 14.523], [8.413, 9.936, 15.098], [7.785, 1.821, 13.094], [0.987, 8.459, 10.137], [1.881, 3.862, 11.205], [7.027, 8.582, 15.197], [3.917, 7.209, 12.928], [2.771, 3.337, 17.426], [2.579, 6.122, 17.089], [6.468, 3.78, 17.256], [4.29, 0.952, 18.421], [9.482, 0.919, 16.983], [7.187, 2.354, 14.391], [9.73, 4.432, 15.504], [9.741, 6.984, 11.802], [9.359, 6.933, 13.419], [0.848, 8.073, 12.184], [1.59, 1.772, 12.8], [8.856, 7.34, 10.621], [4.516, 4.524, 15.829], [0.755, 3.428, 15.226]]}, "structure_after_r2SCAN": {"cell_angstrom": [10.5, 10.5, 28.0], "elements": "O Si Si O Si Si O O O O O O O O Si Si O Si O O Si O Si O O O O O O O O O Si Si Si Si O Si O O O O O O O O O Si Si Si O O Si O Si Si Si O O Si O Si O O O O O O O O Si O O O O Hf O Hf Hf O O Hf O O Hf O O O O O O O O O Hf O O O O Hf Hf O Hf Hf Hf O O Hf O Hf O O Hf Hf Hf O Hf O Hf Hf O Hf O O O O O O O O O O O O Hf O O Hf O O Hf Hf O O Nb O O O O O Nb Be O O O O O Be Nb O Be Nb O Be O O", "tags": "0011110101001001111010101000011110000011100111111000010001011110000010012121122121112112222211121212122112222122222112121111111221211112222112121111111111111111111111", "positions_angstrom": [[3.792, 8.636, 7.424], [7.759, 6.128, 5.691], [9.901, 1.237, 9.293], [7.668, 7.834, 10.757], [0.194, 8.738, 8.801], [1.685, 0.161, 13.28], [2.529, 9.743, 5.495], [3.846, 5.169, 9.594], [0.84, 8.974, 7.298], [9.617, 7.383, 8.897], [9.82, 1.981, 7.826], [0.315, 0.647, 5.806], [0.797, 9.8, 12.286], [5.934, 2.507, 5.4], [5.158, 8.145, 8.165], [10.293, 9.949, 15.646], [7.632, 3.742, 11.524], [3.141, 1.426, 8.732], [4.961, 0.939, 12.445], [5.305, 6.587, 7.783], [1.012, 2.525, 11.515], [7.894, 6.068, 7.302], [3.225, 3.816, 10.207], [7.062, 10.428, 5.355], [6.625, 3.327, 9.131], [6.581, 5.103, 5.243], [7.075, 1.338, 7.553], [5.059, 8.904, 5.117], [7.426, 7.683, 5.282], [5.247, 8.193, 9.761], [0.974, 0.251, 14.836], [6.044, 1.053, 10.149], [7.243, 4.44, 10.126], [0.003, 4.905, 5.83], [1.467, 10.311, 6.579], [2.9, 5.617, 5.624], [6.392, 8.9, 7.422], [5.436, 4.038, 5.708], [4.415, 3.007, 10.966], [5.453, 7.303, 12.218], [8.702, 1.66, 10.303], [0.161, 3.307, 5.676], [8.515, 2.015, 5.504], [6.288, 5.706, 10.303], [3.074, 9.964, 13.645], [0.737, 1.684, 10.135], [2.767, 2.986, 8.894], [8.567, 2.429, 11.752], [6.102, 1.826, 8.723], [7.073, 1.446, 5.934], [10.377, 5.223, 7.429], [4.625, 1.343, 8.132], [3.629, 8.592, 5.788], [8.693, 5.024, 9.553], [6.535, 8.962, 5.783], [9.963, 1.967, 6.206], [4.356, 5.309, 8.048], [6.629, 6.906, 16.115], [9.2, 5.596, 5.108], [4.687, 1.391, 10.97], [3.362, 0.753, 10.221], [6.173, 7.287, 10.807], [9.874, 10.12, 9.079], [1.372, 5.433, 5.156], [4.016, 4.548, 5.037], [2.956, 5.472, 7.249], [5.168, 4.098, 7.323], [2.117, 0.875, 7.653], [10.085, 2.946, 12.12], [3.246, 7.139, 5.216], [9.157, 5.873, 8.281], [9.914, 5.23, 13.94], [5.14, 6.999, 22.762], [5.077, 3.49, 19.079], [1.643, 9.813, 22.717], [6.808, -0.176, 18.607], [3.218, 8.505, 17.117], [1.642, 3.194, 21.227], [5.143, 8.445, 21.24], [1.588, 3.513, 19.176], [6.894, 4.608, 20.745], [3.223, 4.536, 18.625], [8.635, 8.619, 19.113], [5.551, 5.97, 18.179], [5.142, 3.193, 21.229], [8.78, 2.82, 15.289], [6.008, 9.232, 14.326], [6.894, 9.858, 20.755], [1.641, 4.559, 22.702], [8.64, 9.813, 22.716], [8.644, 4.56, 22.702], [3.392, 4.607, 20.746], [8.364, 5.921, 18.461], [1.766, 0.522, 18.079], [3.361, 9.839, 18.54], [8.64, 1.755, 22.758], [7.305, 9.079, 17.037], [8.64, 7.0, 22.76], [10.497, 3.156, 17.26], [6.891, 5.855, 22.332], [4.8, 0.293, 14.192], [5.14, 1.753, 22.76], [1.642, 8.447, 21.242], [1.9, 1.859, 16.46], [8.651, 2.163, 17.368], [3.393, 2.078, 20.945], [10.392, 7.332, 20.95], [8.642, 8.446, 21.241], [10.391, 9.859, 20.76], [6.859, 4.5, 18.69], [6.891, 7.332, 20.949], [3.391, 9.86, 20.758], [10.391, 5.854, 22.332], [10.39, 0.612, 22.341], [3.392, 5.855, 22.332], [5.478, 8.644, 19.063], [10.413, 4.725, 18.579], [1.642, 1.755, 22.756], [10.281, 9.911, 18.598], [6.891, 0.608, 22.339], [3.679, 1.147, 15.75], [7.034, 7.423, 18.148], [0.47, 7.62, 13.772], [2.761, 7.152, 12.194], [1.54, 5.994, 18.885], [6.094, 1.81, 14.892], [8.681, 3.416, 19.096], [10.391, 2.08, 20.946], [5.146, 9.811, 22.714], [10.72, 8.769, 16.741], [5.143, 4.559, 22.702], [8.252, 7.26, 13.836], [10.686, 5.632, 16.679], [1.489, 8.629, 19.079], [1.646, 7.275, 17.35], [10.393, 4.607, 20.744], [6.89, 2.08, 20.946], [8.64, 3.194, 21.227], [3.392, 7.333, 20.95], [8.712, 0.718, 18.919], [5.265, 2.311, 16.687], [3.392, 0.61, 22.34], [6.936, 1.122, 17.132], [1.642, 6.999, 22.761], [4.816, 5.993, 15.954], [4.234, 6.666, 14.412], [8.94, 9.63, 14.886], [7.979, 1.635, 12.993], [1.146, 8.358, 10.023], [1.931, 3.839, 11.194], [7.472, 8.369, 14.976], [4.142, 7.08, 12.858], [3.252, 3.047, 17.274], [3.151, 5.848, 16.982], [7.047, 3.497, 17.064], [4.861, 0.642, 18.3], [10.002, 0.598, 16.791], [7.572, 2.123, 14.346], [10.26, 4.15, 15.292], [9.988, 6.844, 11.66], [9.716, 6.721, 13.3], [1.118, 7.902, 12.021], [1.802, 1.65, 12.658], [9.011, 7.286, 10.568], [5.022, 4.237, 15.736], [1.304, 3.181, 15.015]]}, "run_times": ["melt and quench of 2 cells with the learned potential PET-MAD, 64 runs (166 atoms): 3,505 to 8,430 s each on 4 vCPUs (AMD EPYC).", "r²SCAN relaxation, 128 runs (166 atoms): 115 to 928 s each on 16 vCPUs (AMD EPYC, Intel Xeon).", "HSE06 single point, 4 runs (166 atoms): 408 to 660 s each on 16 vCPUs (AMD EPYC, Intel Xeon)."]}